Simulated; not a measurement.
{"formula": "CaAl2", "space_group": "Fd-3m", "property": "surface energy and work function", "of": {"face": "(1 1 0)", "termination": "half a plane of Al, with CaAl at 1.41 Å beneath it as cut"}, "method": {"name": "r²SCAN on a slab", "program": "dft", "known_error": "In our r²SCAN tests, work functions were 0.2 eV too low on average and up to 0.7 (37 faces of 16 crystals), and five elements' mean surface energies within 21% of measurement; compounds' are untested."}, "notes": ["The surface stress is rough: in our test on one face of a metal, it went from 0.8 to 1.9 N/m with the mesh and the thickness.", "The cut leaves half of one plane on each side, and a face that ends in a whole plane can have very different values.", "The cut breaks 31.1 Ca–Al (3.31 Å), 13.3 Al–Al (2.82 Å) and 4.4 Ca–Ca (3.46 Å) bonds per nm², for the two new faces together.", "The slab is bare and stoichiometric. A learned potential (PET-OMat) chose its cut and starting positions, from which r²SCAN relaxed it. A reconstruction may have been missed, and no other thickness was tried."], "caution": "The crystal's structure or ground state is in some doubt; see the notes after the results.", "values": {"surface_energy_J_per_m2": 1.06, "work_function_eV": 3.8, "tensile_surface_stress_averaged_over_directions_N_per_m": 0.5, "outer_atoms_move_out_from_slab_middle_A": {"Al": -0.21}}, "structure": {"origin_choice": 2, "cell": {"a": 7.983}, "sites": [["Ca", "8a", 0.125, 0.125, 0.125], ["Al", "16d", 0.5, 0.5, 0.5]], "relaxed_in": "r²SCAN", "starting_structure": "a measured one from the Crystallography Open Database", "slab": {"atoms": 30, "thickness_A": 14.1, "surface_cell": {"a": 5.64, "b": 7.98, "gamma": 90.0}}}, "ground_state": {"method": "r²SCAN", "program": "dft", "energy_above_hull_meV_per_atom": 0, "magnetic_order": "none"}, "notes_on_the_results": {"notes": ["Another cut of this face gives 1.12 J/m², as the mean of its two sides.", "The remaining notes are on the crystal's structure and ground state.", "Learned potentials relaxed some other structures of this formula and put them higher, and DFT didn't calculate them, so one may still be lower."]}, "run_times": {"this_property": ["The learned potential PET-OMat, first guess at the structure, which DFT may not use (6 atoms): 14 s on 4 vCPUs (Intel Xeon).", "The learned potential PET-OMat, screening and relaxations of candidate slabs, 4 runs (at most 112 atoms): from 33 s (1 face) to 76 s (7 faces) on 16 vCPUs, summing to 3.2 min.", "r²SCAN relaxation in a fixed cell, 7 runs (cell with vacuum): from 10 s (18 atoms, 49 k-points, 4 steps) to 53 s (36 atoms, 28 k-points, 5 steps) on 16 vCPUs (AMD EPYC), summing to 3.5 min.", "r²SCAN single point, 9 runs: from 9 s (18 atoms, 100 k-points, cell with vacuum) to 47 s (36 atoms, 60 k-points, cell with vacuum) on 16 vCPUs (AMD EPYC), summing to 4.5 min.", "r²SCAN single point, 3 runs (6 atoms): from 28 s (1,500 k-points) to 47 s (1,610 k-points) on 4 vCPUs (AMD EPYC), summing to 1.7 min.", "Together these used 3.1 vCPU-hours.", "These runs were for 7 cuts of its faces together."]}}